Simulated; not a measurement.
{"formula": "Sc2S3", "space_group": "R-3", "property": "surface energy and band edges", "of": {"face": "(1 1 -2 6)", "termination": "2 S, with ScS at 0.14 Å beneath it as cut"}, "method": {"name": "r²SCAN on a slab, with HSE06 for the band edges that are marked so", "program": "dft", "known_error": "In our tests on ten faces, ionisation energies were on average 0.4 eV off in HSE06 and 0.8 in r²SCAN, and up to 1.1 and 1.7 too low (MgO), and seven faces' affinities 0.3 and 0.4 eV off on average, and up to 0.9 and 1.2; the surface energy is untested."}, "notes": ["The cut breaks 10.2 Sc–S (2.54 to 2.64 Å) bonds per nm², for the two new faces together.", "The slab is bare and stoichiometric. A learned potential (PET-OMat) chose its cut and starting positions, from which r²SCAN relaxed it, with its middle held. A reconstruction may have been missed.", "The remaining notes are on the crystal's structure and ground state.", "The gap in r²SCAN is typically 20 to 30% too narrow, by our tests."], "caution": "The crystal's structure or ground state is in some doubt; see the notes after the results.", "values": {"surface_energy_J_per_m2": 0.63, "ionisation_energy_eV": 5.89, "electron_affinity_eV": 4.1, "ionisation_energy_hse06_eV": 6.21, "electron_affinity_hse06_eV": 3.77, "gap_at_face_eV": 1.79, "tensile_surface_stress_averaged_over_directions_N_per_m": 0.7, "outer_atoms_move_out_from_slab_middle_A": {"S": -0.03}}, "structure": {"cell": {"a": 6.425, "c": 18.255}, "sites": [["Sc", "3a", 0, 0, 0], ["Sc", "3b", 0, 0, 0.5], ["Sc", "6c", 0, 0, 0.1816], ["S", "18f", 0.0121, 0.3202, 0.0884]], "relaxed_in": "r²SCAN", "starting_structure": "a calculated one from the Alexandria database", "slab": {"atoms": 80, "thickness_A": 17.7, "surface_cell": {"a": 9.6, "b": 11.13, "gamma": 112.7}}}, "ground_state": {"method": "r²SCAN", "program": "dft", "energy_above_hull_meV_per_atom": 22, "magnetic_order": "none"}, "notes_on_the_results": {"notes": ["The remaining notes are on the crystal's structure and ground state.", "The crystal lies 22 meV per atom above another structure of this formula, one from the Materials Project in space group Fddd."]}, "run_times": {"this_property": ["The learned potential PET-OMat, first guess at the structure, which DFT may not use (10 atoms): 9 s on 4 vCPUs (AMD EPYC).", "The learned potential PET-OMat, screening and relaxations of candidate slabs, 3 runs (at most 128 atoms): from 48 s (1 face) to 7.7 min (14 faces) on 16 vCPUs, summing to 10 min.", "r²SCAN relaxation in a fixed cell, 6 runs (cell with vacuum): from 23 s (60 atoms, 6 k-points, 5 steps) to 45 s (80 atoms, 4 k-points, 4 steps) on 16 vCPUs, summing to 3.3 min.", "r²SCAN single point, 12 runs: from 10 s (60 atoms, 4 k-points, cell with vacuum) to 83 s (80 atoms, 8 k-points, cell with vacuum) on 16 vCPUs, summing to 6.4 min.", "r²SCAN single point, 4 runs: from 7 s (10 atoms, 60 k-points) to 13 s (20 atoms, 32 k-points) on 4 vCPUs (AMD EPYC), summing to 40 s.", "r²SCAN single point with band energies, 3 runs (80 atoms, cell with vacuum): from 52 s (8 k-points, bands at 17 k-points) to 60 s (6 k-points, bands at 17 k-points) on 16 vCPUs (AMD EPYC), summing to 2.8 min.", "r²SCAN single point with band energies (10 atoms, 50 k-points, bands at 1 k-point): 5 s on 4 vCPUs (AMD EPYC).", "HSE06 single point with band energies (10 atoms, 50 k-points, bands at 2 k-points): 14 s on 16 vCPUs (AMD EPYC).", "HSE06 single point, 3 runs (4 k-points, cell with vacuum): from 57 s to 2.1 min (both of those: 60 atoms) on 16 vCPUs, summing to 4.4 min.", "Together these used 7.3 vCPU-hours.", "These runs were for 4 cuts of its faces together."]}}